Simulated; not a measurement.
{"formula": "Ca3SiO5", "space_group": "R3m", "property": "effective masses", "method": {"name": "r²SCAN without spin–orbit coupling or phonons, as the bare bands' conductivity masses, averaged over each edge's carriers at 300 K", "program": "The DFT code and BoltzTraP2 26.3.1"}, "notes": ["A carrier's mass is the harmonic mean over directions.", "The distance to the next band is the least at one k-point, among the states within 0.1 eV of the edge.", "The remaining notes are on the crystal's structure and ground state.", "The gap in r²SCAN is typically 20 to 30% too narrow, by our tests."], "caution": "Some of these results are doubtful; see the notes after them.", "structure": {"cell": {"a": 7.119, "c": 25.142}, "sites": [["Ca", "9b", 0.1504, 0.8496, 0], ["Ca", "9b", 0.1663, 0.8337, 0.7769], ["Ca", "9b", 0.1829, 0.8171, 0.5547], ["Si", "3a", 0, 0, 0.2239], ["Si", "3a", 0, 0, 0.4379], ["Si", "3a", 0, 0, 0.6587], ["O", "3a", 0, 0, 0.059], ["O", "3a", 0, 0, 0.1595], ["O", "3a", 0, 0, 0.3721], ["O", "3a", 0, 0, 0.5928], ["O", "3a", 0, 0, 0.8294], ["O", "3a", 0, 0, 0.945], ["O", "9b", 0.1239, 0.8761, 0.6816], ["O", "9b", 0.125, 0.875, 0.4599], ["O", "9b", 0.208, 0.792, 0.9109]], "relaxed_in": "r²SCAN", "starting_structure": "a calculated one from the Materials Project"}, "values": {"electron_mass_mₑ": 0.5, "electron_masses_by_direction_mₑ": {"in the ab plane": 0.5, "along c": 0.5}, "electron_density_of_states_mass_mₑ": 0.49, "effective_density_of_conduction_states_at_300_K_per_cm3": 8.6e+18, "conduction_bottom_at": "Γ", "distance_to_the_next_conduction_band_eV": 1.26, "hole_mass_mₑ": 4.3, "hole_masses_by_direction_mₑ": {"in the ab plane": 16, "along c": 1.7}, "hole_density_of_states_mass_mₑ": 6.4, "effective_density_of_valence_states_at_300_K_per_cm3": 4.1e+20, "valence_top_at": "Γ", "distance_to_the_next_valence_band_eV": 0.53}, "ground_state": {"method": "r²SCAN", "program": "dft", "energy_above_hull_meV_per_atom": 52, "magnetic_order": "none"}, "notes_on_the_results": {"notes": ["The remaining notes are on the crystal's structure and ground state.", "Another structure of this formula, one from the Materials Project in space group P-1, lies 36 meV per atom below the crystal."], "on_the_method": {"known_error": "We have no test on bands as narrow as its holes', whose masses depend strongly on the functional, and whose real carriers often hop as small polarons, while in our tests the electrons' masses of 12 semiconductors were 8% off HSE06's."}}, "run_times": {"this_property": ["r²SCAN single point with band energies, 5 runs (27 atoms, 25 k-points): from 11 s (bands at 28 k-points) to 98 s (bands at 320 k-points) on 16 vCPUs, summing to 4.8 min.", "BoltzTraP2, band interpolation and Boltzmann transport (27 atoms, 2 bands, 228 irreducible k-points): 3 s on 4 vCPUs (Intel Xeon).", "Together these used 76 vCPU-minutes."]}}